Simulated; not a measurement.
{"material": "amorphous Y₇₉Al₁₆La₅ oxide", "family": "amorphous high-κ oxides", "design": {"base": "Y", "second": "Al", "second_percent": 16, "third": "La", "third_percent": 5, "fourth": null, "fourth_percent": 0, "nitrogen": 0}, "nominal_atomic_percent": {"Al": 6.4, "La": 2.0, "O": 60.0, "Y": 31.6}, "method": "One cell of this glass, which learned potentials quenched from the melt and DFT then relaxed. One cell's values scatter about the glass's. Springs kept the hot anions from pairing. So fast a quench leaves more disorder than a real glass has, and the composition may really crystallise or unmix. VASP then calculated the cells in r²SCAN+rVV10 at one k-point, without spin. A learned potential proposes how the ions follow a strain or a field, and directions in which it slides are pinned. That can leave one cell's modulus a fifth too high. The moduli are Voigt's averages, an upper bound. Neighbours are counted within 1.32 times the cation's usual distance to its three nearest anions, and their means are over the cations. The mean bond length averages each kind of bond's median. The formation energy is from the elements' crystals and molecules, with no correction. The electrons' responses are plain r²SCAN's. The spectrum is of independent electrons on a finer mesh, with the empty bands raised by HSE06's shift. Tauc's line is fitted where α is 30,000 to 200,000 per cm, and no gap is given where it ends well below the cells' lowest transitions. The index is at 633 nm, from ε∞ in a finite field, with that spectrum's dispersion.", "check_against_measurements": {"summary": "Against measurements on dense films and bulk glasses of oxides and oxynitrides, this method's mean error, and its root-mean-square error in a change, were: density 1% low and 5% (45 cases); Young's modulus 18% low and 21% (29 cases); index 1% high and 3% (34 cases); dielectric constant κ 3% low and 37% (76 cases); Tauc gap 13% low and 23% (31 cases, and 1 with no value). Over amorphous materials of all sorts, they were 1% high and 2% for 50 bond lengths, and 1% high and 13% for 53 coordination numbers. No formation energy or thermal conductivity was compared.", "properties": {"density": {"bar": "met", "least_change_taken_as_resolved": "12%"}, "Young's modulus": {"bar": "missed, with an error in a change of 21% (23% among films), against a bar of 11% and 64% for predicting no change", "least_change_taken_as_resolved": "26%"}, "refractive index": {"bar": "missed, with an error in a change of 4.1% among films, against a bar of 3.5% and 19% for predicting no change", "least_change_taken_as_resolved": "7%"}, "dielectric constant κ": {"bar": "missed, with an error in a change of 37% (45% among films), against a bar of 15% and 90% for predicting no change", "least_change_taken_as_resolved": "57%"}, "Tauc gap": {"bar": "missed, with an error in a change of 23%, against a bar of 9% and 39% for predicting no change", "least_change_taken_as_resolved": "26%"}, "mean bond length": {"bar": "missed, with an error in a change of 2.7% among films, against a bar of 2% and 22% for predicting no change", "least_change_taken_as_resolved": "4%"}, "mean coordination number": {"bar": "missed, with an error in a change of 13% (15% among films), against a bar of 10% and 69% for predicting no change", "least_change_taken_as_resolved": "17%"}}}, "atoms_in_the_cell": {"Al": 6, "La": 2, "O": 60, "Y": 32}, "density_g_per_cm3": 4.953, "youngs_modulus_gpa": 99.988, "mean_coordination": 5.875, "mean_bond_length_angstrom": 2.242, "formation_energy_ev_per_atom": -3.717, "static_dielectric_constant": 17.548, "refractive_index": 1.952, "tauc_gap_ev": 5.286, "bulk_modulus_gpa": 104.126, "shear_modulus_gpa": 37.31, "electronic_dielectric_constant": 3.709, "hse06_gap_between_levels_at_gamma_ev": 5.139, "failures": [], "structure_from_the_learned_potential": {"cubic_cell_side_angstrom": 11.253, "positions_angstrom": {"Al": [[5.969, 2.749, 9.109], [9.941, 9.283, 9.738], [11.161, 7.371, 5.296], [3.462, 6.975, 1.379], [3.868, 8.075, 9.075], [8.143, 11.123, 3.17]], "La": [[6.877, 4.518, 6.362], [9.243, 3.403, 9.564]], "O": [[7.201, 1.902, 8.171], [9.383, 2.579, 0.811], [4.972, 0.01, 4.807], [8.729, 9.157, 8.43], [2.33, 4.097, 5.721], [1.257, 6.563, 6.355], [1.997, 3.957, 8.667], [6.154, 11.212, 10.473], [3.363, 9.208, 7.777], [6.387, 7.463, 4.1], [9.181, 10.544, 10.673], [10.481, 7.832, 6.92], [11.182, 1.915, 9.793], [0.723, 10.186, 6.516], [7.575, 2.876, 4.786], [3.277, 2.298, 3.356], [10.762, 5.259, 8.873], [5.562, 4.274, 8.351], [6.797, 7.262, 0.443], [8.256, 0.016, 5.016], [9.588, 0.562, 7.519], [8.099, 5.569, 2.413], [10.73, 5.403, 0.698], [5.732, 3.813, 2.473], [9.785, 11.174, 2.552], [1.097, 1.737, 1.17], [0.34, 2.294, 6.39], [8.143, 5.538, 9.858], [0.298, 9.786, 9.245], [6.664, 3.186, 10.644], [7.604, 6.744, 6.669], [5.294, 7.204, 8.712], [1.837, 7.313, 0.876], [3.598, 6.025, 2.897], [4.102, 9.183, 10.418], [4.59, 8.205, 1.843], [9.253, 3.908, 7.097], [1.362, 4.428, 3.031], [5.257, 2.594, 5.994], [10.192, 7.639, 10.178], [1.015, 10.305, 1.273], [10.026, 7.859, 2.072], [4.379, 2.031, 9.173], [1.178, 7.88, 4.059], [4.792, 10.943, 1.799], [2.335, 0.139, 10.038], [4.804, 5.814, 6.061], [2.863, 0.892, 7.22], [3.822, 2.15, 0.695], [10.295, 6.143, 4.412], [9.996, 8.844, 4.651], [6.124, 10.451, 7.646], [10.328, 2.816, 3.699], [3.945, 8.538, 5.168], [2.266, 7.406, 9.405], [7.16, 1.289, 2.563], [1.844, 4.181, 0.284], [7.29, 9.667, 2.63], [4.391, 5.75, 0.464], [1.726, 0.03, 3.941]], "Y": [[3.368, 4.003, 1.866], [8.598, 7.45, 3.735], [0.638, 0.668, 8.033], [1.844, 9.352, 10.842], [10.52, 0.6, 0.572], [4.213, 11.087, 8.943], [5.867, 1.55, 0.707], [9.121, 6.755, 8.259], [0.015, 3.503, 1.582], [5.357, 2.148, 3.882], [2.995, 6.289, 4.988], [6.482, 0.721, 6.23], [9.484, 2.157, 5.759], [5.272, 9.396, 3.562], [0.494, 4.472, 7.086], [2.233, 2.374, 10.357], [1.35, 2.613, 4.411], [5.929, 9.353, 0.515], [9.649, 9.889, 6.474], [2.898, 10.54, 5.7], [1.05, 5.754, 10.335], [3.628, 3.245, 7.289], [2.741, 0.539, 1.98], [5.951, 6.121, 2.337], [0.428, 6.47, 2.533], [0.131, 9.797, 3.209], [7.795, 11.129, 9.019], [8.963, 6.683, 0.496], [5.964, 5.645, 10.126], [1.224, 8.358, 7.694], [8.269, 3.313, 2.727], [5.657, 7.725, 6.508]]}}, "structure_relaxed_by_dft": {"cubic_cell_side_angstrom": 11.248, "positions_angstrom": {"Al": [[5.975, 2.756, 9.112], [9.948, 9.268, 9.73], [11.162, 7.368, 5.297], [3.458, 6.979, 1.379], [3.867, 8.091, 9.077], [8.139, 11.108, 3.161]], "La": [[6.883, 4.513, 6.355], [9.232, 3.4, 9.585]], "O": [[7.203, 1.902, 8.18], [9.368, 2.564, 0.805], [4.983, 0.003, 4.819], [8.73, 9.13, 8.434], [2.321, 4.096, 5.714], [1.257, 6.556, 6.359], [1.99, 3.939, 8.651], [6.151, 11.218, 10.473], [3.353, 9.234, 7.79], [6.385, 7.457, 4.102], [9.178, 10.516, 10.676], [10.484, 7.828, 6.921], [11.16, 1.926, 9.785], [0.72, 10.185, 6.49], [7.569, 2.863, 4.785], [3.273, 2.292, 3.348], [10.753, 5.25, 8.871], [5.577, 4.28, 8.349], [6.796, 7.265, 0.443], [8.247, 11.245, 5.0], [9.569, 0.553, 7.511], [8.088, 5.569, 2.411], [10.711, 5.401, 0.712], [5.73, 3.799, 2.462], [9.784, 11.157, 2.551], [1.095, 1.742, 1.172], [0.33, 2.289, 6.381], [8.142, 5.559, 9.857], [0.289, 9.803, 9.214], [6.68, 3.188, 10.643], [7.616, 6.751, 6.63], [5.284, 7.211, 8.699], [1.833, 7.32, 0.879], [3.586, 6.025, 2.89], [4.1, 9.194, 10.423], [4.594, 8.203, 1.847], [9.235, 3.917, 7.093], [1.363, 4.415, 3.029], [5.254, 2.582, 5.992], [10.25, 7.629, 10.176], [1.009, 10.3, 1.267], [10.029, 7.856, 2.078], [4.385, 2.043, 9.17], [1.188, 7.873, 4.07], [4.797, 10.958, 1.813], [2.321, 0.148, 10.041], [4.804, 5.791, 6.05], [2.853, 0.905, 7.219], [3.813, 2.152, 0.687], [10.313, 6.126, 4.409], [10.003, 8.818, 4.655], [6.128, 10.448, 7.646], [10.314, 2.813, 3.692], [3.943, 8.526, 5.177], [2.264, 7.411, 9.396], [7.162, 1.278, 2.564], [1.828, 4.191, 0.281], [7.279, 9.656, 2.614], [4.389, 5.755, 0.463], [1.739, 0.029, 3.934]], "Y": [[3.36, 4.002, 1.861], [8.598, 7.423, 3.749], [0.635, 0.669, 8.027], [1.829, 9.347, 10.824], [10.525, 0.584, 0.574], [4.212, 11.096, 8.952], [5.862, 1.566, 0.714], [9.121, 6.736, 8.239], [0.001, 3.497, 1.583], [5.343, 2.123, 3.883], [2.985, 6.264, 4.986], [6.496, 0.732, 6.236], [9.475, 2.157, 5.758], [5.267, 9.391, 3.571], [0.491, 4.464, 7.082], [2.224, 2.389, 10.346], [1.348, 2.599, 4.404], [5.941, 9.366, 0.534], [9.639, 9.873, 6.472], [2.903, 10.54, 5.704], [1.029, 5.779, 10.338], [3.634, 3.265, 7.283], [2.734, 0.537, 1.961], [5.939, 6.123, 2.336], [0.435, 6.464, 2.537], [0.14, 9.784, 3.214], [7.792, 11.11, 9.016], [8.966, 6.699, 0.5], [5.963, 5.665, 10.119], [1.231, 8.361, 7.681], [8.247, 3.304, 2.708], [5.65, 7.714, 6.497]]}}, "run_times": ["melt and quench on the learned potential PET-MAD-S 1.6 (with VASP's single points, to correct its pressure), 6 runs (100 atoms): 5,866 to 11,012 s each on 4 vCPUs (AMD EPYC, Intel Xeon).", "r²SCAN+rVV10 relaxation in VASP, 6 runs (100 atoms): 335 to 935 s each on 16 vCPUs (AMD EPYC).", "r²SCAN response to a field in VASP, 4 runs (100 atoms): 2,368 to 3,980 s each on 16 vCPUs (AMD EPYC).", "r²SCAN+rVV10 force constants in VASP, 4 runs (100 atoms): 548 to 863 s each on 16 vCPUs (AMD EPYC).", "r²SCAN+rVV10 elastic constants in VASP, 6 runs (100 atoms): 775 to 1,600 s each on 16 vCPUs (AMD EPYC, Intel Xeon).", "HSE06 levels in VASP, 4 runs (100 atoms): 272 to 482 s each on 16 vCPUs (AMD EPYC, Intel Xeon).", "r²SCAN optical spectrum in VASP, 4 runs (100 atoms): 617 to 1,593 s each on 16 vCPUs (AMD EPYC, Intel Xeon)."]}